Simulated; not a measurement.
{"formula": "K2NpBr6", "space_group": "P-31m", "property": "band gap", "method": {"name": "HSE06, without phonons or spin–orbit coupling", "program": "dft", "known_error": "We have no test on such magnets, and in our tests on four magnetic dioxides of actinides HSE06 missed the measured gap by 0.3 eV on average."}, "notes": ["The least direct gap is taken within one spin.", "Spin–orbit coupling, which is left out, splits a partly filled f shell, and may change this gap markedly.", "The remaining notes are on the crystal's structure and ground state.", "A partly filled 5f shell has several states in r²SCAN, and a calculation can end in one that is up to 0.1 eV per atom above the lowest, with another gap and another ranking of the magnetic orders.", "The ground state's moments on neptunium are the spins alone, without the orbital moments that spin–orbit coupling brings. The real moments on neptunium, and their order, may be quite different, or they may vanish.", "r²SCAN puts the filled 5f levels of neptunium too high and the empty ones too low, so the real gap may be much wider than r²SCAN's, as it was by 1.5 to 2 eV in our tests of three dioxides.", "r²SCAN+rVV10 can choose the wrong magnetic order, or give one to a crystal that really has none."], "caution": "The crystal's structure or ground state is in some doubt; see the notes after the results.", "values": {"band_gap_eV": 3.08, "gap_type": "indirect", "valence_top_at": "L", "conduction_bottom_at": "M", "least_direct_gap_eV": 3.12, "least_direct_gap_at": "L", "band_gap_with_spin_orbit_eV": null}, "structure": {"cell": {"a": 7.929, "c": 6.37}, "sites": [["K", "2c", "1/3", "2/3", 0], ["Np", "1a", 0, 0, 0], ["Br", "6k", 0.2872, 0, 0.2485]], "relaxed_in": "r²SCAN+rVV10", "starting_structure": "a calculated one, made by putting other elements into a structure from the Materials Project or the Crystallography Open Database and relaxing it with the learned potential PET-OMat"}, "ground_state": {"method": "r²SCAN+rVV10", "program": "dft", "energy_above_hull_meV_per_atom": 50, "band_gap_eV": 1.65, "band_gap_with_spin_orbit_eV": 1.47, "magnetic_order": "ferromagnetic", "kind_of_order_is_decided_in_this_method": false}, "notes_on_the_results": {"notes": ["Both edges belong to the majority spin.", "HSE06 with spin–orbit coupling isn't set up here for magnets. The change that the coupling makes in r²SCAN+rVV10 would leave a gap of 2.91 eV, but what it does to this partly filled shell there needn't hold in HSE06.", "The remaining notes are on the crystal's structure and ground state.", "The crystal lies 50 meV per atom above another structure of this formula, one from Alexandria in space group P2_1/c.", "The magnetic order is undecided, since the lowest states are too close to rank with confidence.", "The gap depends on the order: in r²SCAN+rVV10 and on the same k-points, another state, with opposed spins and no net moment, has a gap that is 0.12 eV wider."]}, "run_times": {"this_property": ["HSE06 single point, 2 runs (9 atoms, 24 k-points, spin-polarised): 64 to 74 s each on 16 vCPUs (AMD EPYC).", "PBEsol+U single point, 7 runs (9 atoms, 12 k-points, spin-polarised): 4 to 40 s each on 4 vCPUs (AMD EPYC), summing to 2.9 min.", "PBEsol+U search for the lowest filling of the orbitals (9 atoms, 12 k-points, spin-polarised, light settings): 4.1 min on 4 vCPUs (Intel Xeon).", "Together these used 65 vCPU-minutes."]}}